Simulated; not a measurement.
{"formula": "Sr6Ga2Al", "space_group": "Immm", "property": "electric field gradients and quadrupole couplings", "method": {"name": "r²SCAN", "program": "dft", "known_error": "These runs use the DFT code's usual PAW data, as the ground state did."}, "notes": ["The gradients are for atoms at rest. Vzz is the tensor's principal value of largest size. A coupling is the size of eQVzz/h, for the isotope's tabulated quadrupole moment Q (Stone, IAEA, INDC(NDS)-0833, 2021). A site's number counts its element's sites in the structure's order.", "The gradients are those of the magnetic state, whose order, uneven filling of the orbitals or slight distortion can give a site a gradient or an asymmetry that the structure's symmetry forbids. Where it makes a site's atoms differ, the largest is given. An NQR line leaves out the hyperfine field of that order, which would split it."], "caution": "Some of these results are doubtful; see the notes after them.", "structure": {"cell": {"a": 10.678, "b": 11.067, "c": 11.625}, "sites": [["Sr", "8l", 0, 0.3162, 0.2501], ["Sr", "8m", 0.1823, 0, 0.1632], ["Sr", "8n", 0.2738, 0.3248, 0], ["Ga", "4g", 0, 0.181, 0], ["Ga", "4i", 0, 0, 0.3931], ["Al", "2b", 0, 0.5, 0.5], ["Al", "2d", 0.5, 0, 0.5]], "relaxed_in": "r²SCAN", "starting_structure": "a calculated one from the Alexandria database"}, "values": {"sites": {"Sr1": {"Vzz_1e21_V_per_m2": -6.19, "asymmetry": 0.96, "isotope": "87Sr", "quadrupole_coupling_size_MHz": 45.7, "highest_NQR_line_MHz": 7.01}, "Sr2": {"Vzz_1e21_V_per_m2": 1.95, "asymmetry": 0.53, "isotope": "87Sr", "quadrupole_coupling_size_MHz": 14.4, "highest_NQR_line_MHz": 2.34}, "Sr3": {"Vzz_1e21_V_per_m2": -7.68, "asymmetry": 0.43, "isotope": "87Sr", "quadrupole_coupling_size_MHz": 56.6, "highest_NQR_line_MHz": 9.3}, "Ga1": {"Vzz_1e21_V_per_m2": 5.78, "asymmetry": 0.24, "isotope": "69Ga", "quadrupole_coupling_size_MHz": 23.9, "highest_NQR_line_MHz": 12.1}, "Ga2": {"Vzz_1e21_V_per_m2": -7.7, "asymmetry": 0.31, "isotope": "69Ga", "quadrupole_coupling_size_MHz": 31.9, "highest_NQR_line_MHz": 16.2}, "Al1": {"Vzz_1e21_V_per_m2": -0.66, "asymmetry": 0.1, "Vzz_axis": "along c", "isotope": "27Al", "quadrupole_coupling_size_MHz": 2.34, "highest_NQR_line_MHz": 0.7}, "Al2": {"Vzz_1e21_V_per_m2": 1.99, "asymmetry": 0.8, "Vzz_axis": "along b (towards a neighbouring Ga)", "isotope": "27Al", "quadrupole_coupling_size_MHz": 7.04, "highest_NQR_line_MHz": 1.93}}}, "ground_state": {"method": "r²SCAN", "program": "dft", "energy_above_hull_meV_per_atom": null, "magnetic_order": "ferrimagnetic"}, "notes_on_the_results": {"notes": ["At Al1, a coarser mesh of k-points changes the gradient by 8%.", "At Al2, a coarser mesh of k-points changes the gradient by 8%.", "At Sr1, Sr2, Sr3, Ga1 and Ga2, a coarser mesh of k-points may change the gradient by up to a quarter, or by 0.04 × 10²¹ V/m² where it is small.", "Where the asymmetry is near 1, Vzz's sign and axis say little.", "The remaining notes are on the crystal's structure and ground state.", "DFT often gives a metal weak moments that the real one lacks, so this one's may not be real.", "We don't give the energy above the hull, which is in doubt."]}, "run_times": {"this_property": ["r²SCAN single point with electric field gradients (18 atoms, 288 k-points, spin-polarised): 1.8 min on 16 vCPUs (Intel Xeon).", "r²SCAN single point with electric field gradients on a coarser k-mesh as a check (18 atoms, 5×5×5 k-mesh, spin-polarised): 66 s on 16 vCPUs (Intel Xeon).", "Together these used 47 vCPU-minutes."]}}